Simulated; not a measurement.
{"formula": "BaSbTe3", "space_group": "P2_12_12_1", "property": "band gap under pressure", "method": {"name": "r²SCAN+rVV10, from cells of slightly less and more volume with the shape and atoms relaxed, at 0 K", "program": "dft", "known_error": "In our tests of r²SCAN on nine mostly stiff crystals without moments, the gap's dE/d ln V was on average 1.0 eV from the measured one and its dE/dP 7 meV per GPa, though a soft crystal's error per GPa can be many times that."}, "notes": ["The slopes leave out spin–orbit coupling, which can change them.", "The remaining notes are on the crystal's structure and ground state.", "Without spin–orbit coupling, a narrow gap in r²SCAN+rVV10 of a compound of Sb, Te, Hg or Tl can be too wide as well as too narrow."], "values": {"gap_slope_with_pressure_meV_per_GPa": -161, "gap_slope_with_log_volume_eV": 4.34, "least_direct_gap_slope_with_log_volume_eV": 6.11, "hydrostatic_bulk_modulus_GPa": 26.9}, "structure": {"cell": {"a": 4.582, "b": 17.072, "c": 18.172}, "sites": [["Ba", "4a", 0.234, 0.1045, 0.4047], ["Ba", "4a", 0.2397, 0.9591, 0.1671], ["Sb", "4a", 0.219, 0.2828, 0.8007], ["Sb", "4a", 0.2245, 0.3687, 0.0287], ["Te", "4a", 0.1935, 0.7111, 0.807], ["Te", "4a", 0.2066, 0.2364, 0.5595], ["Te", "4a", 0.223, 0.8228, 0.5927], ["Te", "4a", 0.237, 0.898, 0.3682], ["Te", "4a", 0.2369, 0.4342, 0.7319], ["Te", "4a", 0.2462, 0.4741, 0.4743]], "relaxed_in": "r²SCAN+rVV10", "starting_structure": "a measured one from the Crystallography Open Database"}, "ground_state": {"method": "r²SCAN+rVV10", "program": "dft", "energy_above_hull_meV_per_atom": 0, "band_gap_eV": 0.48, "band_gap_with_spin_orbit_eV": 0.39, "magnetic_order": "none"}, "notes_on_the_results": {"notes": ["With 2% less and more volume (steps of 0.02 in ln V), and the shape and atoms relaxed, the pressure changes by +0.57 and −0.50 GPa, which is a bulk modulus of 26.9 GPa. Each 1% of volume changes a by 0.59%, b by 0.30% and c by 0.12%.", "The r²SCAN+rVV10 gap changes by −88 meV when squeezed and by +85 meV when stretched, so dE/d ln V is 4.34 eV and dE/dP is −161.3 meV per GPa.", "The least direct gap changes by −126 meV when squeezed and by +119 meV when stretched, so its dE/d ln V is 6.11 eV and its dE/dP is −227.3 meV per GPa."]}, "run_times": {"this_property": ["r²SCAN+rVV10 relaxation in a fixed cell, 8 runs (40 atoms, 28 k-points): from 1.7 min (4 steps) to 4.0 min (8 steps) on 16 vCPUs (AMD EPYC), summing to 21 min.", "r²SCAN+rVV10 single point with band energies, 3 runs (40 atoms, 16 k-points, bands at 27 k-points): 79 to 80 s each on 16 vCPUs (AMD EPYC), summing to 4.0 min.", "Together these used 6.6 vCPU-hours."]}}